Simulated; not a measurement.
{"step": "Si–H + H on an anion → bare Si + H₂, in a cell of charge +1", "site": "a dangling bond on Si, backed by three Si (a centre of the Pb family)", "place": "0.8 Å into the Si from interface 1, Si(001) under Si₂N₂O", "stack": "Si₂N₂O on Si(001)", "series": ["H that takes the H off one passivated site (at H119, a dangling bond on Si, backed by three Si (a centre of the Pb family)) in a stack of Si₂N₂O on Si(001), by that H", "the step X–H + H on an anion → bare X + H₂, in a cell of charge +1 (X is the site's own atom), at the dangling bonds in a stack of Si₂N₂O on Si(001)"], "model": "The clean cell has 244 atoms and is 11.5 × 11.5 Å in the plane. It repeats 18 Å of Si and 10 Å of amorphous Si₂N₂O, with no vacuum. In the plane the Si has r²SCAN's lattice constant (a = 5.444 Å). The film is one small, fully bonded network of about 2.9 g/cm³, which stands in for the glass. The channel's atoms with one, two and three bonds to O or N number 2, 6 and 1 at interface 1, and 2, 6 and 1 at interface 2. The cell is one of 48 networks that were annealed by switching bonds under a model of springs, with eight H atoms on chosen sorts of site. The learned potential PET-MAD relaxed the lowest, and r²SCAN chose among eight for a low energy, a clean gap, a small field in the channel and a usual density. The first choice broke bonds as it aged, and this is a later one. The cell was aged until 47 anneals and pushes with PET-MAD proposed nothing that r²SCAN put 0.01 eV lower. r²SCAN then relaxed its atoms and its period. A real interface has many local structures, and this is only one.", "method": "Plane-wave PAW DFT in our DFT code, with waves that fade out about a cutoff of 510 eV and end at 561, the one k-point (¼, ¼, ¼) and 0.01 eV of Gaussian smearing. A model of springs sketched routes for this step, with its possible partners and the sides from which they meet. A learned potential followed those, and proposed 4 routes. The meta-GGA r²SCAN took a single point at each one's top, and relaxed the ends of the lowest 3, with all atoms free in a fixed lattice. It ran a climbing-image nudged elastic band of five inner images on 2 of them, and the one with about the lowest top is given, with a preference for the named bonds and for low ends. The screened hybrid HSE06 then relaxed that route's ends and band again. The values in the double range-separated hybrid HISS are single points on HSE06's structures. A charge's periodic images are removed by this study's own solution of Komsa and Pasquarello's model for layered dielectrics. A band edge is the bulk's in the same functional, lined up by the potential in its layer. Every functional's start, top and end were solved with a search for lower electronic states. This is one step at one site of one model, and another mechanism can be lower. The energies have no vibrations, tunnelling or temperature.", "known_errors": "Against 10 measured activation energies of H₂'s reaction with dangling bonds and of the H's loss, with zero-point terms, HSE06 was 0.35 eV off on average (16% of their size). That missed our marks, but beat predicting no change between like cases. The others' mean misses were: HISS 0.36 eV (17%), r²SCAN 0.39 eV (18%). At the Si and Ge of a channel, its barriers counted from H₂ in the gas were on average 0.33 eV too low (21%), and its energies to free an H atom 0.48 eV too high (18%). Some of the measured barriers count from H₂ dissolved in the oxide, which could move that first error by 0.1 eV (6%) either way. Those are all in Si, SiGe, SiC or SiO₂, and no other material's, passivant's or step's energy was checked. In 162 cases drawn at random, a wider search from another seed found a top over 0.1 eV lower in r²SCAN for 11, by up to 1.05 eV (65% of its barrier). In 124 cases, VASP's r²SCAN barrier on the same structures differed by 0.01 eV on average (0.9%). A site alone was relaxed once from the clean stack's structure, with no search for lower forms. ", "notes": ["In HSE06 the end's H₂ is stretched, so it is bound to the site and not free.", "The two paths differ in whether Si115–H246 changes, so some of the functionals' spread may come from that."], "conventions": "The reaction energy is the end's less the start's. Each is this route's own local minimum, with the reactants or the products side by side, and their lowest form can lie well under it. Atoms keep their numbers in the clean stack, but for added ones and the site's own H, which follow those, and z runs across the layers. Each near atom is given in one periodic image, so a bond may cross the cell's edge. An IAO charge is an atom's charge in our DFT code's intrinsic atomic orbitals. This thin cell's gap is wider than the bulk's, so it can hold a carrier on atoms that it would leave in a thick layer.", "bonds_in_HSE06": {"broken": ["Si115–H245", "O236–H246"], "formed": ["Si115–H246", "H245–H246"]}, "barrier_eV": {"HSE06": 0.56, "HISS": 0.67, "r²SCAN": 0.45}, "reverse_barrier_eV": {"HSE06": 0.4, "HISS": 0.45, "r²SCAN": 0.38}, "reaction_energy_eV": {"HSE06": 0.16, "HISS": 0.21, "r²SCAN": 0.07}, "eV over the neutral dangling bond alone, H₂ in the gas and a hole at the valence edge of Si": {"start": {"HSE06": -0.04, "HISS": -0.24, "r²SCAN": 0.35}, "top": {"HSE06": 0.52, "HISS": 0.43, "r²SCAN": 0.8}, "end": {"HSE06": 0.12, "HISS": -0.03, "r²SCAN": 0.42}}, "agreement_of_the_functionals": {"spread_of_the_barrier": "0.22 eV, or 39% of HSE06's barrier", "all_give_the_reaction_energy_one_sign": true}, "paths": {"HSE06": {"distance_along_it_angstrom": [0.0, 0.41, 0.85, 1.34, 1.81, 2.2, 2.69], "uncorrected_energy_eV": [0.0, 0.11, 0.56, 0.37, 0.28, 0.21, 0.17], "lengths_angstrom": {"Si115–H245": [1.5, 1.51, 1.65, 1.82, 1.85, 1.85, 1.87], "Si115–H246": [2.71, 2.51, 2.21, 1.98, 1.89, 1.82, 1.74], "O236–H246": [0.98, 1.0, 1.37, 1.86, 2.11, 2.34, 2.56], "H245–H246": [1.76, 1.42, 0.92, 0.79, 0.79, 0.8, 0.83]}}, "r²SCAN": {"distance_along_it_angstrom": [0.0, 0.76, 1.71, 2.64, 3.58, 4.6, 5.7], "uncorrected_energy_eV": [0.0, 0.45, 0.2, 0.13, 0.13, 0.12, 0.1], "lengths_angstrom": {"Si115–H245": [1.5, 1.65, 1.98, 2.35, 2.43, 2.25, 2.51], "O236–H246": [0.98, 1.36, 2.09, 2.57, 2.75, 2.57, 3.39], "H245–H246": [1.76, 0.92, 0.77, 0.75, 0.76, 0.76, 0.75]}}}, "hydrogen's_vibrations_in_r²SCAN": {"moving_atoms_with_all_others_held": ["H245", "H246"], "harmonic_modes_per_cm": {"start": [404, 651, 735, 988, 2101, 3388], "top": ["590i", 512, 758, 1195, 1547, 1983], "end": [145, 292, 515, 524, 564, 4294]}, "zero_point_energy_to_add_eV": {"barrier": {"H": -0.141, "D": -0.1}, "reverse_barrier": {"H": -0.021, "D": -0.015}, "reaction_energy": {"H": -0.12, "D": -0.085}}}, "rates": {"about": "Estimates as (kT/h) exp(−barrier/kT), with any zero-point term above, and with no entropy or tunnelling. They are for atoms that already lie as at that end, so the supply of a reactant isn't in them. A barrier under 0.15 eV has none, nor has a path with no top between its ends, or an end that is held or that lies over a dip. The isotope ratio is from the harmonic partition functions of the modes above. An error of 0.1 eV is a factor of 18 at 125 °C, and of 6 at 400 °C.", "forward at 125 °C": {"log10_per_second": {"HSE06": 7.6, "HISS": 6.2, "r²SCAN": 9.0}, "spread_in_decades": 2.8, "rate_over_that_with_D_for_every_moving_H": 3.9}, "forward at 400 °C": {"log10_per_second": {"HSE06": 10.0, "HISS": 9.2, "r²SCAN": 10.8}, "spread_in_decades": 1.6, "rate_over_that_with_D_for_every_moving_H": 2.4}, "reverse at 125 °C": {"log10_per_second": {"HSE06": 8.1, "HISS": 7.5, "r²SCAN": 8.4}, "spread_in_decades": 0.9, "rate_over_that_with_D_for_every_moving_H": 2.2}, "reverse at 400 °C": {"log10_per_second": {"HSE06": 10.3, "HISS": 9.9, "r²SCAN": 10.5}, "spread_in_decades": 0.6, "rate_over_that_with_D_for_every_moving_H": 2.1}}, "electrons_in_HSE06": {"gap of Si, eV": 1.13, "start": {"iao_charges": {"H245": -0.14, "H246": 0.42, "Si115": 0.07, "O236": -0.71}}, "top": {"iao_charges": {"H245": -0.08, "H246": 0.26, "Si115": 0.17, "O236": -0.81}}, "end": {"iao_charges": {"H245": 0.14, "H246": 0.06, "Si115": 0.18, "O236": -0.9}}}, "ends_in_HSE06": {"start": [{"atom": "H245", "bonds_angstrom": {"Si115": 1.496}}, {"atom": "H246", "bonds_angstrom": {"O236": 0.975}}, {"atom": "Si115", "bonds_angstrom": {"H245": 1.496, "Si100": 2.345, "Si106": 2.439, "Si118": 2.45}, "bond_angles_degrees": [98.5, 104.1, 108.4, 111.7, 112.4, 119.7]}, {"atom": "O236", "bonds_angstrom": {"H246": 0.975, "Si190": 1.707, "Si117": 1.881}, "bond_angles_degrees": [111.1, 113.7, 133.5]}], "end": [{"atom": "H245", "bonds_angstrom": {"H246": 0.827}}, {"atom": "H246", "bonds_angstrom": {"H245": 0.827, "Si115": 1.738}, "bond_angles_degrees": [86.0]}, {"atom": "Si115", "bonds_angstrom": {"H246": 1.738, "Si100": 2.354, "Si106": 2.431, "Si118": 2.445}, "bond_angles_degrees": [85.1, 102.9, 107.1, 112.1, 115.2, 126.5]}, {"atom": "O236", "bonds_angstrom": {"Si190": 1.609, "Si117": 1.673}, "bond_angles_degrees": [133.1]}]}, "near_atoms_in_HSE06_angstrom": {"start": {"H246": [0.0, -0.61, -0.24], "H245": [0.23, 0.98, 0.46], "O236": [-0.53, -1.3, 0.22], "Si115": [-0.09, 2.08, -0.5], "Si190": [-1.0, -0.86, 1.8], "N136": [-1.58, 0.69, 2.22], "Si117": [-0.45, -2.93, -0.71], "O239": [0.33, -1.17, 2.64], "Si106": [-2.02, 1.53, -1.89], "Si100": [1.74, 1.83, -1.93], "Si103": [1.64, -2.44, -1.85], "O237": [3.21, 1.12, 0.71], "Si93": [1.69, -0.32, -3.1], "N165": [-2.29, -1.91, 2.08], "Si184": [-3.19, 0.91, 1.74], "N123": [-3.71, -0.17, 0.49], "Si189": [3.47, -0.16, 1.66], "Si108": [-2.2, -2.55, -2.19], "O224": [0.23, 1.13, 4.02], "Si109": [3.53, 2.27, -0.44], "Si213": [-3.67, -1.87, 0.95], "Si177": [-1.38, 0.91, 3.95], "N137": [-3.52, 2.32, 0.85], "Si118": [-0.04, 4.21, 0.71], "N156": [-0.71, -4.35, 0.28], "N173": [-1.55, 4.78, 1.32]}, "top, those over 0.1 Å from the start": {"H246": [0.0, 0.0, 0.0], "H245": [0.34, 0.81, 0.26], "Si115": [-0.13, 2.12, -0.62], "Si117": [-0.44, -2.79, -0.62]}, "end, those over 0.1 Å from the start": {"H246": [0.43, 1.04, 0.43], "H245": [-0.22, 1.23, 0.91], "Si115": [-0.16, 2.27, -0.65], "Si190": [-0.95, -0.97, 1.74], "N136": [-1.51, 0.64, 2.14], "Si117": [-0.44, -2.77, -0.61]}}, "other_routes_in_r²SCAN": ["Its top lies 0.35 eV under the given one's, and in it Si115–H245 doesn't change as named."], "run_times": ["r²SCAN relaxation in our DFT code (244 atoms): 43 s on 16 vCPUs (AMD EPYC).", "r²SCAN single point with a search for lower states in our DFT code, 5 runs (243 to 245 atoms): 87 to 503 s each on 16 vCPUs (AMD EPYC, AMD EPYC 9755, Intel Xeon).", "sketches of the reaction's routes from a model of springs: 3 s on 2 vCPUs (Intel Xeon).", "searches for saddles and their ends with a learned potential, and not DFT (245 atoms): 14 s on one shared H100.", "r²SCAN single point in our DFT code, 4 runs (245 atoms): 38 to 197 s each on 16 vCPUs (AMD EPYC, Intel Xeon, Intel Xeon 6975P-C).", "r²SCAN relaxation of a reaction's end in our DFT code, 8 runs (243 to 245 atoms): 66 to 454 s each on 16 vCPUs (AMD EPYC, Intel Xeon, Intel Xeon 6975P-C).", "r²SCAN elastic band in our DFT code, 2 runs (245 atoms): 686 to 1,525 s each on 16 vCPUs (AMD EPYC 9755, Intel Xeon).", "HSE06 relaxation in our DFT code (244 atoms): 251 s on 16 vCPUs (AMD EPYC).", "HSE06 single point with a search for lower states in our DFT code, 4 runs (244 to 245 atoms): 364 to 896 s each on 32 vCPUs (AMD EPYC, Intel Xeon).", "HSE06 relaxation of a reaction's end in our DFT code, 2 runs (245 atoms): 309 to 688 s each on 16 vCPUs (AMD EPYC, Intel Xeon).", "HSE06 elastic band in our DFT code (245 atoms): 3,528 s on 32 vCPUs (Intel Xeon).", "HSE06 relaxation of a reaction's end in our DFT code (243 atoms): 23 s on one H100.", "HSE06 single point with a search for lower states in our DFT code (243 atoms): 28 s on one H100.", "HISS single point with a search for lower states in our DFT code, 4 runs (244 to 245 atoms): 365 to 1,068 s each on 32 vCPUs (AMD EPYC, AMD EPYC 9755, Intel Xeon).", "HISS single point with a search for lower states in our DFT code (243 atoms): 43 s on one H100.", "r²SCAN displacements of hydrogen in our DFT code, 3 runs (245 atoms): 207 to 586 s each on 16 vCPUs (AMD EPYC, Intel Xeon)."]}